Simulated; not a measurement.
{"formula": "YPd7Au4", "space_group": "P-1", "property": "Bader charges", "method": {"name": "r²SCAN, with Bader's analysis of the density", "program": "our DFT code", "known_error": "In our tests on over 100 crystals, our DFT code's and VASP's mean charges of an element differed by 0.01 e in the median, and by about 0.3 e at most, in perchlorates, where our DFT code's match a calculation with all the electrons."}, "notes": ["Sites are numbered by element in the order of the structure's list, and are given only where an element's atoms differ by 0.05 e or more.", "A Bader charge is not an oxidation state: in a salt it's usually smaller, and in an alloy it also counts how the atoms share the space.", "Our own script averages the atoms' charges, and gives any maximum of the density on a bond between two like atoms of a non-metal or metalloid to those atoms.", "Electrons between the atoms, as in an electride, count as an atom's unless the density has a maximum there.", "The values leave out spin–orbit coupling."], "values": {"mean_charges_e": {"Y": 1.76, "Pd": -0.15, "Au": -0.18}, "charges_of_unlike_sites_e": {"Pd1": -0.2, "Pd2": -0.1, "Pd3": -0.08, "Pd4": -0.24, "Au1": -0.23, "Au2": -0.13}, "mean_basin_volumes_Å3": {"Y": 12.8, "Pd": 16.2, "Au": 17.9}}, "structure": {"cell": {"a": 4.952, "b": 5.708, "c": 7.612, "alpha": 101.85, "beta": 109.25, "gamma": 90.32}, "sites": [["Y", "1a", 0, 0, 0], ["Pd", "1c", 0, 0.5, 0], ["Pd", "2i", 0.0004, 0.669, 0.6685], ["Pd", "2i", 0.496, 0.9191, 0.6676], ["Pd", "2i", 0.4996, 0.7456, 0.9998], ["Au", "2i", 0.0036, 0.1727, 0.6638], ["Au", "2i", 0.4947, 0.5774, 0.3298]], "relaxed_in": "r²SCAN", "starting_structure": "a calculated one from the Alexandria database"}, "ground_state": {"method": "r²SCAN", "program": "our DFT code", "energy_above_hull_meV_per_atom": 13, "magnetic_order": "none"}, "run_times": {"this_property": ["Our DFT code, r²SCAN single point with Bader charges (12 atoms, 480 k-points): 47 s on 16 vCPUs (AMD EPYC)."]}}